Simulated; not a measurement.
{"formula": "Ag2In2SeS3", "space_group": "C2", "property": "point defect", "of": {"defect": "S vacancy", "site": ["S", "2b", 0, 0.2502, 0.5]}, "method": {"name": "r²SCAN+rVV10 supercell at one k-point, searched from several starting structures in PBEsol, corrected for its size, and set against HSE06's band edges", "program": "VASP 6.6.1, with our DFT code for the band edges and the permittivity, and pydefect 0.10.1 for the correction", "known_error": "Seven anion vacancies' levels were 0.6 eV from measured ones on average; formation energies were 0.5 eV off for Schottky and Frenkel pairs, nearly all in halides, and a like calculation of neutral oxygen vacancies was 0.8 eV off."}, "notes": ["Charges from +2 to −2 were calculated, in a supercell of 48 atoms whose images lie 10.9 Å apart. There, at one mean-value k-point, away from Γ, VASP relaxed 14 defect structures with PBEsol, and then, with r²SCAN+rVV10, the best at each charge that the defect held. A relaxation stops, often at its first step in the second functional, once it is predicted to gain under 4 meV more in the first or 8 meV in the second, and that gain is counted. One that runs out of steps may have up to 50 meV left. The size correction (after Kumagai and Oba) uses a static permittivity of 9.8 to 10.5 by axis. Of two sites it is on the one that is lowest at a charge of +2, by 0.07 eV in PBEsol. Its other charges were started only there, and on another site its levels may differ.", "The remaining notes are on the crystal's structure and ground state.", "r²SCAN+rVV10 puts Cu's and Ag's filled d levels too high, so such a compound's gap is typically 0.6 to 1.1 eV too narrow, and can close."], "caution": "Some of these results are doubtful; see the notes after them.", "structure": {"cell": {"a": 12.827, "b": 5.879, "c": 5.974, "beta": 117.4}, "sites": [["Ag", "4c", 0.1346, 0, 0.8647], ["In", "4c", 0.1251, 0.4866, 0.377], ["Se", "2a", 0, 0.7459, 0], ["S", "2b", 0, 0.2502, 0.5], ["S", "4c", 0.2479, 0.2338, 0.2631]], "relaxed_in": "r²SCAN+rVV10", "starting_structure": "a calculated one from the Open Quantum Materials Database"}, "values": {"host_band_gap_eV": 1.34, "stable_charges": [2, 0], "further_charges_may_be_stable": true, "transition_levels": [{"charges": "+2/0", "above_valence_band_eV": 0.19, "below_conduction_band_eV": 1.15}], "formation_energy_with_fermi_level_at_valence_band_top_eV": {"+2": 0.98, "0": 1.37, "-1": 2.88, "-2": 4.67}, "formation_energy_with_fermi_level_in_mid_gap_eV": 1.37, "growth_for_these_energies": {"favours_the_defect": "most", "chemical_potentials_from_elements_at_0_K_eV": {"S": -0.5}, "in_equilibrium_with": ["the phases into which the crystal would decompose, in its place", "elemental Ag", "solid Ag₂Se from the Materials Project", "solid AgIn₅S₈ from the Materials Project", "solid AgInSe₂ from the Materials Project"]}, "opposite_growth": {"chemical_potentials_from_elements_at_0_K_eV": {"S": -0.18}, "in_equilibrium_with": ["the phases into which the crystal would decompose, in its place", "solid Ag₂Se from the Materials Project", "solid AgIn₅S₈ from the Materials Project", "solid AgInSe₂ from the Materials Project", "solid AgSe₂ (structure by analogy)"], "adds_to_formation_energy_eV": 0.32}}, "ground_state": {"method": "r²SCAN+rVV10", "program": "our DFT code", "energy_above_hull_meV_per_atom": 7, "magnetic_order": "none"}, "notes_on_the_results": {"notes": ["Aligned by the mean electrostatic potential, HSE06's valence-band top lies 0.43 eV below r²SCAN+rVV10's, and its conduction-band bottom 0.23 eV above r²SCAN+rVV10's, whose gap is 0.68 eV with the supercell's settings. Unless it is said below, a deep level stays put while those edges move, so its depth changes by that edge's shift.", "The level (+2/0) takes more than one electron at once, and there the charge +1 lies at most 0.19 eV higher (which is what a free hole adds to the charge of 0), so the size of any negative U isn't known. No negative state was found to be stable in the gap (though the crossing (0/−1) lies only 0.17 eV inside the conduction band).", "At a charge of +2, its 2 nearest In (at first 2.48 Å away) move about 0.9 Å outwards, and its 2 nearest Ag (at first 2.54 Å away) move about 0.75 Å outwards. At a charge of 0, its 2 nearest In (at first 2.48 Å away) move about 0.45 Å inwards, and its 2 nearest Ag (at first 2.54 Å away) move about 0.8 Å inwards.", "These energies put the crystal 7 meV per atom above its competing phases of other formulas, which is within the functional's error, so it is taken as level with them, which narrows the chemical potentials' range or fixes them.", "That near the valence-band top, and at so high a charge, (+2/0) may not lie in the gap at all, given the error of the correction for the cell's size.", "The level (+2/0) lies inside r²SCAN's own valence band, and would leave the gap if it moved with that edge to HSE06's."]}, "run_times": {"this_property": ["Our DFT code, r²SCAN single point, 2 runs (8 atoms): 11 s (48 k-points) and 28 s (200 k-points) on 4 vCPUs (AMD EPYC).", "Our DFT code, r²SCAN single point with band energies (8 atoms, 128 k-points, bands at 194 k-points): 14 s on 16 vCPUs (AMD EPYC).", "Our DFT code, r²SCAN single point with band energies, 2 runs (8 atoms): 16 s (128 k-points, bands at 5 k-points) and 19 s (5×5×5 k-mesh, bands at 4 k-points) on 4 vCPUs (AMD EPYC).", "Our DFT code, HSE06 single point with band energies (8 atoms, 75 k-points, bands at 1 k-point): 1.7 min on 16 vCPUs (AMD EPYC).", "Our DFT code, r²SCAN DFPT Γ-point phonons, permittivity and Born charges with their ground state (8 atoms, 200 k-points, further k-points of its own for the field's response): 1.9 min on 16 vCPUs (AMD EPYC).", "pydefect, finite-size charge corrections, 16 runs: 1 to 3 s each on 4 vCPUs, summing to 35 s.", "Its runs, timed or not, include those on the perfect crystal, and any on an element, but not those behind its hull of competing phases."]}}